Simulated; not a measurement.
{"formula": "LaZn2Ga", "space_group": "Amm2", "property": "orbital make-up of the electronic states", "method": {"name": "r²SCAN, with Löwdin's projections of the states", "program": "our DFT code", "known_error": "In our tests on 61 crystals, our DFT code and VASP agreed within 0.05 eV on a centre and 1 point on a share nine times in ten, but another choice of orbitals often changes a share by 10 to 60% of itself, and typically moves a centre by 0.1 eV, or by 0.3 for an early metal's d and 0.7 for a metal's p."}, "notes": ["Our DFT code projects the states on free atoms' orbitals, made orthogonal by Löwdin's method, and our own script averages over energy, so counts and shares are approximate.", "A shell's centre is the mean energy of the middle 80% of its filled states, over all its element's atoms, and its marks are the means around their 10% and 90% points. Its count includes its share of the bonds, so a formally empty shell has one too.", "In our tests against measurement (in arXiv:1505.05245 and arXiv:2007.11150), r²SCAN put the d states of Zn and Cd 1.6 to 3.2 eV too high.", "Energies are from the Fermi level, and states are counted down to −12 eV, or −17 for La 5d, Zn 3d, Ga 4s and Ga 4p. A shell may have gaps between its marks, so its centre is a mean and needn't be a level. Weight in a distant band can pull a mark far out, and the centre too.", "Densities of states are of both spins, and are converged to about 5%, except beside narrow peaks and in dips. Those at the Fermi level are averaged over about 0.1 eV, so beside a steep edge they take in its tail.", "The rest of the states lies in shells that aren't named, such as most elements' outer s, or in no orbital, as between the atoms. Most metals' empty p shells aren't projected on, so their neighbours' counts and shares take in part of that weight.", "The d shell of La is wide enough to take in part of the neighbours' states, so its weight in the filled states and at the Fermi level can be too high.", "The f shell of La is empty in the free atom, so its count is mixed in from other states, and its weight in the filled states and at the Fermi level depends much on the projection."], "structure": {"cell": {"a": 6.622, "b": 4.664, "c": 10.549}, "sites": [["La", "2a", 0, 0, 0], ["La", "2b", 0.5, 0, 0.2118], ["Zn", "2a", 0, 0, 0.3048], ["Zn", "2b", 0.5, 0, 0.9053], ["Zn", "4c", 0.1879, 0, 0.7248], ["Ga", "4c", 0.3071, 0, 0.4931]], "relaxed_in": "r²SCAN", "starting_structure": "a calculated one from the Alexandria database"}, "values": {"filled_shells": {"La 5d": {"electrons_per_atom": 2.7, "centre_eV": -2.32, "lower_mark_eV": -6.3, "upper_mark_eV": -0.5}, "La 4f": {"electrons_per_atom": 0.2, "centre_eV": -1.5, "lower_mark_eV": -4.9, "upper_mark_eV": -0.3}, "Zn 3d": {"electrons_per_atom": 9.9, "centre_eV": -7.46, "lower_mark_eV": -7.9, "upper_mark_eV": -7.1}, "Ga 4s": {"electrons_per_atom": 1.2, "centre_eV": -6.39, "lower_mark_eV": -8.6, "upper_mark_eV": -2.8}, "Ga 4p": {"electrons_per_atom": 2.6, "centre_eV": -2.52, "lower_mark_eV": -6.3, "upper_mark_eV": -0.6}}, "states_at_the_fermi_level_per_eV_per_atom": 0.34, "mean_states_per_eV_per_atom_in_ranges_from_the_fermi_level": {"−1.5 to 0 eV": 0.52, "−0.3 to 0 eV": 0.23, "0 to 0.3 eV": 0.4, "0 to 1.5 eV": 0.45}, "shares_at_the_fermi_level_percent": {"La 5d": 49, "Ga 4p": 22, "La 4f": 5, "Ga 4s": 2, "Zn 3d": 1, "the rest": 21}, "states_at_the_fermi_level_per_eV_per_atom_of_its_element": {"La 5d": 0.66, "La 4f": 0.067, "Zn 3d": 0.009, "Ga 4s": 0.027, "Ga 4p": 0.29}}, "ground_state": {"method": "r²SCAN", "program": "our DFT code", "energy_above_hull_meV_per_atom": 66, "magnetic_order": "none"}, "notes_on_the_results": {"notes": ["Within 1.5 eV of the Fermi level the density of states, per eV and atom and averaged over about 0.1 eV, is highest (0.79) at −0.65 eV. It stays above half of that from −1.93 to −0.43 eV, which reaches beyond those 1.5 eV. Within 1.5 eV of the Fermi level it is lowest (0.21) at −0.15 eV."]}, "run_times": {"this_property": ["Our DFT code, r²SCAN single point with density of states (8 atoms, 384 k-points, 2,560-point k-mesh for the density of states): 51 s on 16 vCPUs (AMD EPYC)."]}}